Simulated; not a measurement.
{"fragment": "SiH2I", "formula": "SiH2I", "covered_by": "CO*, 4 in the cell, or 3.4 a nm²", "face": "CoSi(100)", "about": "Part of a network of reactions for the thermal atomic layer deposition of CoSi on itself. The slab was cut from the crystal at rev-vdW-DF2's lattice (a = 4.419 Å), and is 7.5 Å thick, with its lowest 50% of atoms held and Co and Si outermost. In rev-vdW-DF2 it had the lowest surface energy, by only 1 to 3%, of 29 endings of 6 low-index faces that aren't polar, each in its smallest cell, at chemical potentials midway between those of the film's equilibria with its two neighbouring solids. In rev-vdW-DF2's tests of this slab with Cl, CO and an adatom, a finer k-mesh than the energies' moved an energy of adsorption by up to 0.008 eV (0.5%), a wider cell (where the site was the same) by 0.005 eV (0.3%), and more held layers by 0.01 eV (0.7%), where the percentages are of those energies' mean size. The clean slab has no moment in rev-vdW-DF2, but r²SCAN+rVV10 has a magnetic state that is 20 meV an atom lower, which isn't used.", "method": "Plane-wave PAW DFT in our DFT code. rev-vdW-DF2 made the structures and vibrations, from starts that learned potentials proposed, and r²SCAN+rVV10, optB88-vdW and RPBE are single points on those structures. optB88-vdW is close kin to rev-vdW-DF2, so their agreement shows little. RPBE has no dispersion, so it binds large fragments too weakly, to the slab and to each other. A star marks what is adsorbed. Energies are electronic, with no zero-point energy unless they say so. PET-MAD ran with D3 dispersion. The slab is Co48Si48, with its lowest 48 atoms held, in a cell of 1.17 nm² by 25 Å, with a dipole correction. Its k-mesh is 2×2 shifted for structures and 3×3 for energies, which are extrapolated from a Gaussian smearing of 0.2 eV. Each energy had a search for lower electronic states. rev-vdW-DF2's also tested for a magnet, and the other methods have spin only where it found one. In a bond or a structure the slab's atoms are marked (s) and the layer's (l), and z is from the slab's highest atom under the layer alone. Atoms count as bonded within 1.22 times the sum of their covalent radii plus 0.1 Å, and hollows of different stacking aren't told apart. Wavenumbers are with the slab held still, so by the reduced mass the stretch of a bond to one of its atoms is too low, by up to about half where that atom is much the lighter. The layer is held still too, so the stretch of a heavy atom's bond to one of its light atoms can be several times too low. The layer's copies are spectators, and whatever the equation names is added to them. Every structure has that same count, which stay whole on the slab but are arranged anew, and its energy is taken against the layer alone, as its own search arranged it, which needn't be the lowest way. What is added can squeeze the spectators into the rest of a small cell, which can cost more than on a wide face at this coverage. Only a metal atom that is added, bare or in a complex, may bond to spectators, and not if one of its ligands is their like. Any other bond to one counts as another species, and so as another step. Whether such a layer would form, or last at a process's temperature, isn't tested here.", "the_layer_alone_in_rev-vdW-DF2": {"copies_by_their_bonds": {"C to 1 Co": 4}}, "known_errors": ["Against 9 binding energies of H, O and small molecules on Ru, Rh and Ir, derived from measurements, the mean absolute error was 0.33 eV (29% of the mean size) in rev-vdW-DF2, 0.49 (43%) in r²SCAN+rVV10, 0.33 (29%) in optB88-vdW and 0.29 (25%) in RPBE. In rev-vdW-DF2, all of them were too strong. RPBE's error is mostly that of NH₃ and two alkanes, which it binds too weakly or not at all. In rev-vdW-DF2, 7 differences between them of over 0.2 eV (0.61 on average) were 25% off, and 100% had the right sign. So rev-vdW-DF2 missed our pass mark (0.2 eV and 25%, with differences under 50% off and 85% right in sign). Trends between faces are barely tested. No measured case had a halogen, a precursor or a large ligand, or was on Mo or a compound.", "That check is of clean faces. Among spectators only two values were checked, water's binding among O on Ru and CO's barrier to burning among O on Rh (with 0.44 of a layer, against the measured 0.5), and the mean absolute error was 0.18 eV (20% of the mean size) in rev-vdW-DF2, 0.33 (37%) in r²SCAN+rVV10, 0.18 (21%) in optB88-vdW and 0.27 (30%) in RPBE. These are too few for a pass.", "A lower arrangement may exist. A fragment that is no step's reactant has seldom had such a start.", "Of 161 random states and tops on covered faces, a search twice as long from another seed found one lower by over 0.1 eV for 29 (18%), by 1.12 eV at most, and only a higher one for 25. It found one for 1 of the 2 that had none.", "In 14 random cases with no spin in the narrower cells, VASP's r²SCAN+rVV10 gave the saddles' heights over their two ends within 0.008 eV of this program's on average (1.0% of their mean size), and 0.04 eV at worst."], "search": "The learned potential PET-MAD relaxed 68 starts, and then 32 changes to the lowest. Some were set aside, as it broke up (2 starts); it bonded to a spectator (1 start). Another learned potential relaxed the lowest again. DFT relaxed 5 of the proposed structures.", "reaction": "SiH4(g) + HI(g) → SiH2I* + 1.5 H2(g)", "its_energy_eV": {"covered": {"rev-vdW-DF2": -2.83, "r²SCAN+rVV10": -3.13, "optB88-vdW": -2.65, "RPBE": -1.77, "range": "1.36 eV, 52% of their mean size (0.48 eV without RPBE)", "signs": "agree"}, "clean": {"rev-vdW-DF2": -2.73, "r²SCAN+rVV10": -3.03, "optB88-vdW": -2.54, "RPBE": -1.78}}, "rise_from_the_clean_face_eV": {"rev-vdW-DF2": -0.1, "r²SCAN+rVV10": -0.11, "optB88-vdW": -0.11, "RPBE": 0.01, "range": "0.12 eV, of values near zero (0.01 eV without RPBE)", "signs": "too near zero to tell"}, "in_rev-vdW-DF2": {"bonded": "Si to 2 Co and 2 Si; H to 1 Co; I to 1 Co and 1 Si", "bonded_on_the_clean_face": "Si to 2 Co and 2 Si; H to 1 Co; I to 1 Co and 1 Si", "bonds_to_the_slab_Å": {"Si1–Co(s)": [2.23, 2.3], "Si1–Si(s)": [2.68, 2.86], "H2–Co(s)": [1.58], "I4–Co(s)": [2.63], "I4–Si(s)": [3.06]}, "own_bonds_Å": {"Si1–H2": 1.75, "Si1–H3": 1.49, "Si1–I4": 2.72}, "bader_charge_e": 0.09, "bader_charges_e": {"Si1": 1.37, "H2": -0.4, "H3": -0.61, "I4": -0.27}, "work_function_eV": {"the_layer_alone": 5.53, "with_it": 5.3}, "wavenumbers_cm-1": "40 76 103 208 223 325 455 613 689 907 1660 2155", "to_the_nearest_spectators_Å": ["Si1–C(l) 3.50", "I4–C(l) 4.15", "H2–C(l) 4.33"], "structure_Å": "Si1 0.00 0.00 1.32; H2 -1.69 0.41 1.54; H3 0.25 -0.81 2.55; I4 1.02 2.30 2.35; Co(s) 0.74 -0.43 -0.81; Si(s) -0.35 1.81 -0.87; Si(s) -0.89 -2.07 -0.14; Co(s) -1.78 0.17 -0.02; Si(s) 2.34 1.13 -0.14; Co(s) 1.27 3.23 -0.10; C(l) 1.50 -3.13 1.76; C(l) 4.55 0.20 1.76; C(l) -4.80 3.40 1.75"}, "run_times": ["a search for a fragment's layers with the learned potential PET-MAD (132 atoms): 5,881 s on 16 vCPUs (AMD EPYC).", "anneals by molecular dynamics, and relaxations with a learned potential, and not DFT (104 atoms): 109 s on one shared H100.", "relaxations with a learned potential, and not DFT, 2 runs (104 to 108 atoms): 1 s each on one shared H100.", "rev-vdW-DF2 relaxation of a slab in our DFT code, 9 runs (104 to 108 atoms): 105 to 282 s each on 16 vCPUs (AMD EPYC, Intel Xeon).", "rev-vdW-DF2 single point on a slab in our DFT code, with a search for lower electronic states, 4 runs (104 to 108 atoms): 33 to 1,468 s each on 16 vCPUs (AMD EPYC, Intel Xeon).", "a search for a fragment's poses with the learned potential PET-MAD (100 atoms): 354 s on 16 vCPUs (AMD EPYC).", "a search for a fragment's poses among spectators with the learned potential PET-MAD (108 atoms): 485 s on 16 vCPUs (AMD EPYC).", "r²SCAN+rVV10 single point on a slab in our DFT code, with a search for lower electronic states, 2 runs (104 to 108 atoms): 223 to 232 s each on 16 vCPUs (AMD EPYC).", "optB88-vdW single point on a slab in our DFT code, with a search for lower electronic states, 2 runs (104 to 108 atoms): 113 to 143 s each on 16 vCPUs (AMD EPYC, Intel Xeon).", "RPBE single point on a slab in our DFT code, with a search for lower electronic states, 2 runs (104 to 108 atoms): 71 to 102 s each on 16 vCPUs (AMD EPYC, Intel Xeon).", "rev-vdW-DF2 force constants of an adsorbate by finite differences in our DFT code (108 atoms): 724 s on 16 vCPUs (Intel Xeon)."]}